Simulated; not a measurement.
{"formula": "CH7ClCuN2O6", "space_group": "Pnma", "property": "magnetic ground state among collinear orders", "method": {"name": "r²SCAN+rVV10", "program": "dft", "known_error": "On insulators without a U in our tests, it told rightly whether a magnet has a net moment or is an antiferromagnet in 124 of 135, missed measured ordered moments by 0.4 μB on average, and gave an order to 9 of 22 that really have none. Its competing phases and elements may have used any of our builds. Put on one zero, their energies agreed within 0.13 meV per atom in nine of ten, but about one magnetic run in fifty ended in another state."}, "notes": ["The moments are spins alone, and a site's is that within a sphere whose radius is about 0.4 of its atom's shortest bond.", "A label such as O1 counts that element's sites, in the structure's order.", "Without a U, the gap in r²SCAN+rVV10 of a compound with moments on an open d shell can be several times too narrow."], "caution": "Some of these results are doubtful; see the notes after them.", "values": {"magnetic_order": "antiferromagnetic", "kind_of_order_is_decided_in_this_method": true, "net_moment_μB_per_formula_unit": 0.0, "site_moments_μB": {"Cu": [0.66, -0.66], "O1": [0.05, -0.05], "O3": [0.07, -0.07]}, "list_of_orders": [{"order": "the ground state's order (spins opposed in none of the Cu–Cu pairs at 4.55 Å, all at 5.75 Å and 2/3 at 7.29 Å)", "energy_meV_per_magnetic_atom": -1.9}, {"order": "spins opposed in none of the Cu–Cu pairs at 4.55 Å, half at 5.75 Å and 1/3 at 7.29 Å", "energy_meV_per_magnetic_atom": -1.5}, {"order": "parallel spins", "energy_meV_per_magnetic_atom": 0}, {"order": "spins opposed in half of the Cu–Cu pairs at 4.55 Å, all at 5.75 Å and 2/3 at 7.29 Å", "energy_meV_per_magnetic_atom": 0.9}, {"order": "spins opposed in all of the Cu–Cu pairs at 4.55 Å, all at 5.75 Å and none at 7.29 Å", "energy_meV_per_magnetic_atom": 3.6}]}, "structure": {"cell": {"a": 7.299, "b": 7.691, "c": 12.208}, "sites": [["Cu", "4c", 0.179, 0.25, 0.1386], ["C", "4c", 0.3188, 0.25, 0.3533], ["O", "4c", 0.3726, 0.25, 0.2549], ["O", "4c", 0.4258, 0.25, 0.0004], ["O", "4c", 0.4288, 0.25, 0.433], ["O", "4c", 0.4916, 0.25, 0.8104], ["O", "8d", 0.2339, 0.0962, 0.8774], ["N", "8d", 0.1814, 0.5055, 0.1305], ["H", "4c", 0.1717, 0.25, 0.3715], ["H", "8d", 0.0795, 0.5597, 0.1761], ["H", "8d", 0.162, 0.548, 0.0522], ["H", "8d", 0.1988, 0.0573, 0.6578], ["Cl", "4c", 0.3447, 0.25, 0.8916]], "relaxed_in": "r²SCAN+rVV10", "starting_structure": "a measured one from the Crystallography Open Database"}, "ground_state": {"method": "r²SCAN+rVV10", "program": "dft", "energy_above_hull_meV_per_atom": 464}, "notes_on_the_results": {"notes": ["By their coarse meshes of k-points, the list's energies can be several meV off.", "Spins are parallel out to 4.55 Å, and opposed in all of the Cu–Cu pairs at 5.75 Å and in all at 6.94 Å. The spins form alternating (010) layers, 3.8 Å apart.", "This is the lowest state found from 11 collinear starts. The list's distances and energies, per Cu, are from rougher runs with fewer k-points, on the structure relaxed from parallel spins. With the full k-points, and relaxed only where that promised a gain, this state lies 1.9 meV per Cu below parallel spins. Relaxing this order promised next to no gain, so its structure is the one to which the parallel start relaxed. The list leaves out further states, from +1.1 up."]}}